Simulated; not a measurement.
{"material": "amorphous Zr₀.₉Mg₀.₁O₁.₉ on 4H-SiC", "family": "amorphous insulators on GaN and silicon carbide", "design": {"channel": "4H-SiC", "host": "Zr", "guest": "Mg", "share": 0.1, "nitrogen": 0}, "what": "one cell of amorphous Zr₀.₉Mg₀.₁O₁.₉", "formula": "Mg4Zr32O68", "method": "Quenched from the melt with the learned potential PET-MAD, which also gave the vibrations, and relaxed with its cell in r²SCAN (our DFT code). The gap with vibrations is from one snapshot, so its difference from the gap at rest is noisy. A gap is at Γ. It passes over one filled level for every 20 anions, and up to as many empty ones that are spread over fewer than ten atoms. The optical permittivity is from r²SCAN in VASP.", "check_against_measurements": {"summary": "Barriers for holes were compared with 18 photoemission values from three groups, mostly of simple oxides on GaN. A change of insulator within one group's values was 0.63 eV off, against 1.03 eV for predicting no change, but among the metal oxides alone it was hardly better than predicting no change. Barriers for electrons failed the same check (1.6 eV off, no better than no change), and oxynitrides, the interface's own dipole and the other properties are unchecked.", "properties": {"barrier for holes": {"bar": "missed, with an error in a change of 0.63 eV, where 0.5 was allowed and predicting no change gives 1.03", "least_change_taken_as_resolved": "0.65 eV"}}, "failed": {"barrier for electrons": "an error in a change of 1.63 eV, against a bar of 0.50 and 1.60 for predicting no change"}}, "known_limit": "Against 12 measured cases on GaN and SiC, ten of this method's conduction edges were within about 0.8 eV, as often high as low. MgO's was about 3 eV too low, and that of an oxide of Al and Ti 1.5 eV too high. So a change in the barrier for electrons between insulators was no better than predicting none.", "caveats": ["By our own rule, a cell is partly crystallised if its cations' strongest Bragg peak is over half a perfect crystal's. Glassy ones have 0.15 to 0.4 of it, and some lie between.", "The hybrid's gaps of these glasses can miss those of real films by about 2 eV either way. Silica's is 9.9 eV against a measured 8.9 (Afanas'ev and Stesmans, 2000), and MgO's barriers on GaN are 2.3 eV for holes and 0.1 for electrons, against a measured 1.2 and 2.8 (Supardan and colleagues, 2019)."], "quench_ps": 13.8, "partly_crystallised": false, "density_g_cm3": 5.244, "optical_permittivity_zz": 4.543, "gap_ev": {"r2scan": 4.303, "hse06": 5.378, "dielectric_dependent_pbe0": 5.861, "dielectric_dependent_pbe0_with_vibrations": 5.446}, "cations": {"Mg": {"anions_around": 5.0, "median_bond_angstrom": 2.0}, "Zr": {"anions_around": 6.688, "median_bond_angstrom": 2.129}}, "largest_force_left_ev_angstrom": 0.037, "structure_from_learned_potential": {"lattice_angstrom": [[10.968, 0.0, 0.0], [0.0, 10.968, 0.0], [0.0, 0.0, 10.968]], "sites_fractional": [["O", 0.8979, 0.5329, 0.4684], ["Zr", 0.9406, 0.8355, 0.3319], ["Zr", 0.3881, 0.2557, 0.7199], ["Zr", 0.7583, 0.7111, 0.8832], ["O", 0.0293, 0.5751, 0.0231], ["O", 0.4226, 0.4393, 0.7724], ["O", 0.8878, 0.2406, 0.854], ["Zr", 0.4967, 0.9416, 0.1076], ["Zr", 0.9595, 0.4126, 0.9468], ["Zr", 0.9081, 0.3353, 0.4785], ["O", 0.8892, 0.7378, 0.7267], ["O", 0.8048, 0.6825, 0.0534], ["Zr", 0.3973, 0.5275, 0.5351], ["Zr", 0.2247, 0.2235, 0.9646], ["O", 0.033, 0.4512, 0.7836], ["O", 0.4512, 0.8433, 0.462], ["O", 0.5516, 0.3246, 0.223], ["O", 0.9702, 0.9663, 0.6727], ["Zr", 0.6593, 0.164, 0.6033], ["O", 0.5311, 0.7963, 0.248], ["Zr", 0.4798, 0.1756, 0.3239], ["Mg", 0.9078, 0.5845, 0.1579], ["O", 0.3712, 0.6945, 0.9464], ["O", 0.4096, 0.9416, 0.9339], ["O", 0.8574, 0.4247, 0.099], ["Zr", 0.3622, 0.975, 0.5736], ["O", 0.5267, 0.5593, 0.1124], ["Zr", 0.3506, 0.7579, 0.3233], ["O", 0.2147, 0.8622, 0.3811], ["Zr", 0.653, 0.4507, 0.7638], ["O", 0.3371, 0.0745, 0.3936], ["O", 0.2902, 0.613, 0.1814], ["Zr", 0.0795, 0.5863, 0.4276], ["O", 0.7186, 0.362, 0.419], ["O", 0.1781, 0.0926, 0.0949], ["O", 0.2762, 0.1453, 0.6036], ["O", 0.1581, 0.6939, 0.8091], ["Zr", 0.9882, 0.1488, 0.7192], ["O", 0.4462, 0.8559, 0.7128], ["O", 0.3335, 0.8855, 0.1793], ["O", 0.575, 0.5373, 0.6022], ["O", 0.4755, 0.0803, 0.6922], ["Zr", 0.652, 0.6872, 0.157], ["O", 0.929, 0.1157, 0.0818], ["O", 0.1012, 0.0967, 0.869], ["O", 0.7679, 0.7953, 0.2743], ["Mg", 0.0242, 0.2214, 0.189], ["O", 0.2483, 0.5073, 0.9283], ["O", 0.0894, 0.3206, 0.0436], ["Mg", 0.9174, 0.5503, 0.6888], ["O", 0.1192, 0.1572, 0.3311], ["O", 0.713, 0.2287, 0.086], ["Zr", 0.211, 0.0074, 0.2622], ["O", 0.6155, 0.8166, 0.0182], ["O", 0.6721, 0.8302, 0.7618], ["O", 0.5922, 0.3936, 0.9385], ["O", 0.5934, 0.6202, 0.8353], ["O", 0.0912, 0.5965, 0.6147], ["O", 0.5004, 0.5577, 0.3714], ["Zr", 0.405, 0.4653, 0.2309], ["O", 0.6069, 0.0634, 0.9784], ["O", 0.2877, 0.3907, 0.5873], ["O", 0.0547, 0.2513, 0.5853], ["O", 0.4268, 0.1206, 0.1435], ["O", 0.349, 0.6385, 0.6638], ["Zr", 0.7461, 0.3545, 0.2252], ["Zr", 0.2077, 0.4991, 0.7477], ["Zr", 0.4418, 0.5187, 0.9425], ["Zr", 0.5602, 0.9716, 0.8176], ["O", 0.7392, 0.5483, 0.2671], ["O", 0.2189, 0.3025, 0.7976], ["Zr", 0.1887, 0.6556, 0.0255], ["Zr", 0.7077, 0.5434, 0.463], ["O", 0.0096, 0.668, 0.2747], ["Zr", 0.3069, 0.8184, 0.8336], ["O", 0.7865, 0.4388, 0.6301], ["Zr", 0.7963, 0.1097, 0.9602], ["O", 0.5233, 0.2165, 0.4934], ["O", 0.8395, 0.188, 0.5833], ["O", 0.8308, 0.931, 0.4494], ["Zr", 0.7981, 0.8984, 0.6341], ["O", 0.5902, 0.0262, 0.2869], ["O", 0.7313, 0.0562, 0.7612], ["Zr", 0.0684, 0.785, 0.666], ["O", 0.3768, 0.3695, 0.0651], ["O", 0.3401, 0.3293, 0.3433], ["O", 0.269, 0.6095, 0.4196], ["O", 0.6911, 0.7367, 0.5263], ["O", 0.2208, 0.8958, 0.6686], ["O", 0.0125, 0.7706, 0.4912], ["Zr", 0.6423, 0.8793, 0.3952], ["O", 0.6386, 0.9818, 0.5557], ["O", 0.0396, 0.9283, 0.2082], ["O", 0.4032, 0.1976, 0.8968], ["Zr", 0.2075, 0.252, 0.4619], ["Zr", 0.0417, 0.9783, 0.0131], ["Mg", 0.5518, 0.7144, 0.6697], ["O", 0.5906, 0.2799, 0.7245], ["O", 0.8957, 0.2779, 0.3033], ["O", 0.8777, 0.9387, 0.9358], ["O", 0.0873, 0.4017, 0.413], ["O", 0.165, 0.8396, 0.982], ["O", 0.8115, 0.5316, 0.849], ["Zr", 0.5304, 0.2452, 0.0354]]}, "structure_after_r2scan": {"lattice_angstrom": [[11.201, -0.166, -0.081], [-0.166, 10.535, -0.147], [-0.081, -0.147, 11.019]], "sites_fractional": [["O", 0.8958, 0.532, 0.4694], ["Zr", 0.9403, 0.8515, 0.3462], ["Zr", 0.3803, 0.2427, 0.7016], ["Zr", 0.7632, 0.7273, 0.9009], ["O", 0.0307, 0.5733, 0.0214], ["O", 0.4435, 0.4175, 0.7655], ["O", 0.8875, 0.2362, 0.869], ["Zr", 0.4806, 0.915, 0.0645], ["Zr", 0.9453, 0.4117, 0.9498], ["Zr", 0.9137, 0.3328, 0.478], ["O", 0.8896, 0.7427, 0.7347], ["O", 0.8005, 0.6694, 0.0691], ["Zr", 0.3952, 0.5122, 0.5194], ["Zr", 0.2254, 0.2335, 0.9609], ["O", 0.0191, 0.4224, 0.778], ["O", 0.465, 0.8687, 0.4455], ["O", 0.5486, 0.3304, 0.2201], ["O", 0.9832, 0.9815, 0.6872], ["Zr", 0.6635, 0.1924, 0.5602], ["O", 0.5432, 0.8233, 0.2409], ["Zr", 0.4795, 0.1997, 0.3389], ["Mg", 0.9205, 0.5868, 0.1605], ["O", 0.3726, 0.6973, 0.956], ["O", 0.4187, 0.9257, 0.8909], ["O", 0.8775, 0.4076, 0.1251], ["Zr", 0.3358, 0.9627, 0.5466], ["O", 0.5199, 0.5665, 0.1062], ["Zr", 0.3664, 0.7593, 0.3186], ["O", 0.2381, 0.8755, 0.3906], ["Zr", 0.6449, 0.4364, 0.7676], ["O", 0.3323, 0.0987, 0.3763], ["O", 0.2816, 0.6062, 0.1838], ["Zr", 0.0829, 0.5985, 0.434], ["O", 0.7114, 0.3424, 0.4271], ["O", 0.203, 0.0853, 0.0795], ["O", 0.2532, 0.1327, 0.5837], ["O", 0.1611, 0.6897, 0.8157], ["Zr", 0.0101, 0.1787, 0.7329], ["O", 0.4589, 0.8387, 0.6752], ["O", 0.3305, 0.8696, 0.1703], ["O", 0.5662, 0.5334, 0.5899], ["O", 0.45, 0.0718, 0.6593], ["Zr", 0.6554, 0.6886, 0.1703], ["O", 0.9271, 0.1109, 0.0846], ["O", 0.0926, 0.0932, 0.8775], ["O", 0.7702, 0.8107, 0.2842], ["Mg", 0.0092, 0.2458, 0.1855], ["O", 0.2563, 0.4899, 0.9136], ["O", 0.0873, 0.3208, 0.035], ["Mg", 0.9096, 0.5488, 0.7029], ["O", 0.1258, 0.1718, 0.3014], ["O", 0.7073, 0.2177, 0.0886], ["Zr", 0.2158, 0.0087, 0.247], ["O", 0.624, 0.8036, 0.0192], ["O", 0.6752, 0.8294, 0.766], ["O", 0.5922, 0.387, 0.9443], ["O", 0.5877, 0.6138, 0.8326], ["O", 0.077, 0.5936, 0.623], ["O", 0.4786, 0.5876, 0.3582], ["Zr", 0.4021, 0.4699, 0.2168], ["O", 0.5997, 0.0552, 0.9577], ["O", 0.2737, 0.3888, 0.5893], ["O", 0.0552, 0.2502, 0.5669], ["O", 0.4659, 0.0925, 0.1558], ["O", 0.3409, 0.6149, 0.6776], ["Zr", 0.7436, 0.341, 0.2313], ["Zr", 0.1932, 0.4864, 0.7388], ["Zr", 0.4462, 0.5173, 0.9315], ["Zr", 0.5641, 0.989, 0.7751], ["O", 0.7253, 0.5384, 0.2778], ["O", 0.2011, 0.2789, 0.7795], ["Zr", 0.1936, 0.6545, 0.0207], ["Zr", 0.7129, 0.5451, 0.4706], ["O", 0.004, 0.6777, 0.288], ["Zr", 0.3327, 0.7786, 0.7906], ["O", 0.772, 0.451, 0.6326], ["Zr", 0.7909, 0.0953, 0.9622], ["O", 0.4892, 0.2731, 0.5163], ["O", 0.8407, 0.2019, 0.598], ["O", 0.8343, 0.9458, 0.4683], ["Zr", 0.8097, 0.9186, 0.6553], ["O", 0.6196, 0.0944, 0.3818], ["O", 0.7539, 0.0491, 0.7821], ["Zr", 0.063, 0.7923, 0.6809], ["O", 0.3714, 0.3517, 0.063], ["O", 0.3419, 0.3606, 0.3557], ["O", 0.2671, 0.6266, 0.4384], ["O", 0.6898, 0.7391, 0.519], ["O", 0.2258, 0.8829, 0.6729], ["O", 0.0234, 0.7874, 0.5014], ["Zr", 0.6497, 0.8977, 0.4081], ["O", 0.6503, 0.9948, 0.5875], ["O", 0.043, 0.9382, 0.2229], ["O", 0.3981, 0.1904, 0.8847], ["Zr", 0.2012, 0.2545, 0.4488], ["Zr", 0.0376, 0.9776, 0.0159], ["Mg", 0.5775, 0.7082, 0.6646], ["O", 0.6075, 0.2467, 0.7252], ["O", 0.8854, 0.2571, 0.3131], ["O", 0.8684, 0.9068, 0.9498], ["O", 0.0836, 0.4096, 0.4015], ["O", 0.1363, 0.8266, 0.0121], ["O", 0.81, 0.5297, 0.8595], ["Zr", 0.5265, 0.2301, 0.0307]]}, "run_times": ["r²SCAN and HSE06 on the channel's crystal in our DFT code (8 atoms): 8 s on 16 vCPUs (Intel Xeon).", "melt, quench and vibrations of the glass with PET-MAD, 6 runs (104 atoms): 2,527 to 2,628 s each on 4 vCPUs (AMD EPYC).", "r²SCAN relaxation of the glass in our DFT code, 6 runs (104 atoms): 164 to 568 s each on 16 vCPUs (AMD EPYC).", "levels of the glass in our DFT code, once with HSE06 and twice with dielectric-dependent PBE0, 6 runs (104 atoms): 197 to 679 s each on 16 vCPUs (AMD EPYC, Intel Xeon).", "melt and quench of the insulator on the channel with PET-MAD, 10 runs (273 atoms): 1,093 to 2,692 s each on 16 vCPUs (AMD EPYC).", "r²SCAN relaxation of the stack in our DFT code, 10 runs (369 atoms): 146 to 376 s each on 16 vCPUs (AMD EPYC, Intel Xeon)."]}